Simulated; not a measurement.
{"formula": "YFeBC", "space_group": "P4/nmm", "property": "magnetic moments under pressure", "method": {"name": "r²SCAN, from cells of slightly less and more volume with the shape and atoms relaxed, at 0 K", "program": "dft", "known_error": "In our tests of r²SCAN on three strongly magnetic metals, the net moment's fall with pressure was within 12% of the measured one in two of them, but three times too small in YFe₂, and in 29 crystals whose d ln m/d ln V was 1 or more, another meta-GGA found no magnetic order in half, and typically differed by a factor of two in the rest."}, "notes": ["The remaining notes are on the crystal's structure and ground state.", "r²SCAN puts the magnetic metals Cr, Fe and Co too low in energy beside many of their compounds, so one that has been made can seem unstable, most of all where that element is among its competing phases.", "r²SCAN can give a metal moments that are too large, or that the real one lacks, and can choose the wrong order."], "caution": "Some of these results are doubtful; see the notes after them.", "structure": {"origin_choice": 2, "cell": {"a": 3.532, "c": 8.037}, "sites": [["Y", "2c", 0.25, 0.25, 0.34], ["Fe", "2a", 0.75, 0.25, 0], ["B", "2c", 0.25, 0.25, 0.827], ["C", "2c", 0.25, 0.25, 0.6446]], "relaxed_in": "r²SCAN", "starting_structure": "a calculated one from the Alexandria database"}, "values": {"log_moment_slope_with_log_volume": 1.17, "hydrostatic_bulk_modulus_GPa": 133}, "ground_state": {"method": "r²SCAN", "program": "dft", "energy_above_hull_meV_per_atom": 61, "magnetic_order": "ferromagnetic", "kind_of_order_is_decided_in_this_method": false}, "notes_on_the_results": {"notes": ["With 2% less and more volume (steps of 0.02 in ln V), and the shape and atoms relaxed, in the same magnetic order, the pressure changes by +2.77 and −2.56 GPa, which is a bulk modulus of 133 GPa. Each 1% of volume changes a by 0.32% and c by 0.35%.", "The integral of the spin density's size, which is 0.73 μB per atom, changes by −2.42% when squeezed and by +2.27% when stretched, so d ln m/d ln V is 1.17. The net moment changes by −0.056 and +0.052 μB per formula unit.", "Its elastic constants didn't settle whether the structure is mechanically stable, and these results are for it with its symmetry kept.", "The remaining notes are on the crystal's structure and ground state.", "The magnetic order is undecided, since the lowest states are too close to rank with confidence."]}, "run_times": {"this_property": ["r²SCAN relaxation in a fixed cell, 5 runs (8 atoms, 864 k-points, spin-polarised): from 14 s to 30 s (both of those: 4 steps) on 16 vCPUs (Intel Xeon), summing to 1.7 min."]}}